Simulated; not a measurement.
{"formula": "Cd2FeNpO6", "space_group": "P-1", "property": "Bader charges", "method": {"name": "r²SCAN+U (U = 2.5 eV on Fe and 1 eV on Np), with Bader's analysis of the density", "program": "our DFT code", "known_error": "In our tests on over 100 crystals, our DFT code's and VASP's mean charges of an element differed by 0.01 e in the median, and by about 0.3 e at most, in perchlorates, where our DFT code's match a calculation with all the electrons."}, "notes": ["A Bader charge is not an oxidation state: in a salt it's usually smaller, and in an alloy it also counts how the atoms share the space.", "Our own script averages the atoms' charges, and gives any maximum of the density on a bond between two like atoms of a non-metal or metalloid to those atoms.", "The values leave out spin–orbit coupling.", "The remaining notes are on the crystal's structure and ground state.", "The ground state's moments on neptunium are the spins alone, without the orbital moments that spin–orbit coupling brings. The real moments on neptunium, and their order, may be quite different, or they may vanish.", "An order of f orbitals can distort a crystal far more here than it really does.", "In our tests on oxides, the gap in r²SCAN with a U missed measured ones by 0.5 eV on average, and was about as often too wide as too narrow.", "r²SCAN+U can choose the wrong magnetic order, or give one to a crystal that really has none."], "structure": {"cell": {"a": 5.522, "b": 5.574, "c": 5.765, "alpha": 90.91, "beta": 118.42, "gamma": 119.05}, "sites": [["Cd", "2i", 0.4599, 0.7339, 0.1825], ["Fe", "1a", 0, 0, 0], ["Np", "1g", 0, 0.5, 0.5], ["O", "2i", 0.1026, 0.7352, 0.25], ["O", "2i", 0.1212, 0.8608, 0.7678], ["O", "2i", 0.4885, 0.6301, 0.7573]], "relaxed_in": "r²SCAN+U (U = 2.5 eV on Fe and 1 eV on Np)", "starting_structure": "a calculated one from the Alexandria database"}, "values": {"mean_charges_e": {"Cd": 1.32, "Fe": 1.55, "Np": 2.78, "O": -1.16}, "mean_basin_volumes_Å3": {"Cd": 15.0, "Fe": 9.2, "Np": 13.8, "O": 12.7}}, "ground_state": {"method": "r²SCAN+U", "program": "our DFT code", "energy_above_hull_meV_per_atom": 97, "magnetic_order": "ferromagnetic"}, "run_times": {"this_property": ["Our DFT code, r²SCAN+U single point with Bader charges (10 atoms, 320 k-points, spin-polarised): 58 s on 16 vCPUs (Intel Xeon)."]}}